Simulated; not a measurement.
{"material": "amorphous Ti₀.₈Y₀.₂O₁.₉ on Si", "family": "amorphous insulators on silicon, germanium and other cubic channels", "design": {"channel": "Si", "host": "Ti", "guest": "Y", "share": 0.2, "nitrogen": 0}, "what": "one periodic stack of amorphous Ti₀.₈Y₀.₂O₁.₉ and Si(001), with two interfaces", "formula": "Ti32Y8O92Si88", "method": "A stack is periodic, with two abrupt interfaces on Si(001), and has no native oxide, interlayer, hydrogen or fixed charge. The insulator has just enough extra anions to take the electrons of the faces' cut bonds. The insulator was melted and quenched between the faces by the learned potential PET-MAD, with every mass set to 25 u, under restraints that keep the channel whole, its back bonds free of anions, the anions apart and the film unpolarised. Then r²SCAN relaxed it for up to about eight steps at one k-point, with the channel's inner planes held, and lined up the two sides by the potentials at their atoms. The insulator's edges are medians over 6 cells of the glass alone, which PET-MAD quenched and r²SCAN relaxed. They are from PBE0 with 1/ε∞ of exact exchange, in one snapshot of PET-MAD's zero-point and 300 K vibrations. The channel's edges are HSE06's at r²SCAN's lattice, with the valence edge raised as spin–orbit coupling raises r²SCAN's. The code is our DFT code, but for the channel's lattice and spin–orbit shift and the glass's ε∞, which are VASP's.", "check_against_measurements": {"summary": "This method failed its check, against internal photoemission from one group on 12 channels and photoemission from seven groups on silicon. Between channels, a change in the insulator's conduction edge over the channel's valence edge was 0.68 eV off (root mean square), where 0.5 was allowed and predicting no change gives 0.70. A change of insulator was 0.69 eV off for electrons, against 0.64, and 0.87 for holes, against 0.92. Without silica, both were about twice as far off as predicting no change. Against internal photoemission, the conduction edges of insulators other than silica lay 0.5 eV too low on silicon, on average, and 0.5 eV too high on germanium. Barriers for holes were 0.7 eV too high on average, and Al₂O₃'s and HfO₂'s on silicon 0.9 to 2.3 eV too high. Nine of the alloy channels weren't compared, SiGe among them. The channel's gap, which the barrier for electrons subtracts, is unchecked, as are the density, the permittivity and the bonds.", "properties": {}}, "caveats": ["The potential feels no long-range field, and it sets where the ions near the interface end up, and so the interface's dipole. Melting eight pairs again in r²SCAN moved their mean barriers by up to 0.7 eV, and the standard errors leave that out.", "A stack has a gap if r²SCAN gives it over 0.3 eV at its one k-point. The others are averaged in, and the mean is unsound if they are the majority.", "By our own rule, a cell is partly crystallised if its cations' strongest Bragg peak is over half a perfect crystal's. Glassy ones have 0.15 to 0.4 of it, and some lie between.", "The hybrid's gaps of these glasses can miss those of real films by about 2 eV either way. Silica's is 9.9 eV against a measured 8.9 (Afanas'ev and Stesmans, 2000)."], "against_photoemission": "This very pair wasn't compared. In the check's TiO₂ on Si, the barrier for holes is 1.13 eV above one group's measured value. This design may miss by another amount.", "this_stack": {"electron_barrier_ev": null, "hole_barrier_ev": null, "r2scan_gap_at_one_k_point_ev": 0.078}, "mean_of_all_stacks": {"electron_barrier_ev": null, "hole_barrier_ev": null, "percent_with_a_gap": 40.0}, "partly_crystallised": false, "strongest_bragg_peak_of_the_cations": 0.263, "mean_atom_of_the_channel_faces": {"bonds_to_insulator_anions": 2.062, "bonds_to_insulator_cations": 0.0, "bonds_along_the_face": 0.0, "share_with_under_four_bonds": 0.0}, "largest_force_left_ev_angstrom": 0.107, "quench_ps": 14.4, "structure_from_learned_potential": {"lattice_angstrom": [[10.88, 0.0, 0.0], [0.0, 10.88, 0.0], [0.0, 0.0, 31.23]], "sites_fractional": [["Si", 0.9979, 0.0077, 0.4251], ["Si", 0.2146, 0.1966, 0.4423], ["Si", 0.9685, 0.4774, 0.4367], ["Si", 0.2564, 0.7773, 0.4371], ["Si", 0.4658, 0.984, 0.4377], ["Si", 0.7512, 0.2843, 0.4338], ["Si", 0.4896, 0.5038, 0.4397], ["Si", 0.806, 0.7928, 0.4398], ["Si", 0.1238, 0.3656, 0.3994], ["Si", 0.3668, 0.124, 0.3915], ["Si", 0.1273, 0.8778, 0.3874], ["Si", 0.3642, 0.6267, 0.3956], ["Si", 0.6222, 0.3985, 0.3902], ["Si", 0.861, 0.1366, 0.3908], ["Si", 0.629, 0.8777, 0.4004], ["Si", 0.8801, 0.6327, 0.3924], ["Si", 0.0002, 0.2529, 0.3496], ["Si", 0.2523, 0.0017, 0.3458], ["Si", 0.0032, 0.7495, 0.3469], ["Si", 0.2452, 0.4955, 0.3519], ["Si", 0.4998, 0.2546, 0.3502], ["Si", 0.7437, 0.9988, 0.35], ["Si", 0.5021, 0.7491, 0.3528], ["Si", 0.7546, 0.5099, 0.3473], ["Si", 0.125, 0.125, 0.3048], ["Si", 0.375, 0.375, 0.3048], ["Si", 0.125, 0.625, 0.3048], ["Si", 0.375, 0.875, 0.3048], ["Si", 0.625, 0.125, 0.3048], ["Si", 0.875, 0.375, 0.3048], ["Si", 0.625, 0.625, 0.3048], ["Si", 0.875, 0.875, 0.3048], ["Si", 0.0, 0.0, 0.2613], ["Si", 0.25, 0.25, 0.2613], ["Si", 0.0, 0.5, 0.2613], ["Si", 0.25, 0.75, 0.2613], ["Si", 0.5, 0.0, 0.2613], ["Si", 0.75, 0.25, 0.2613], ["Si", 0.5, 0.5, 0.2613], ["Si", 0.75, 0.75, 0.2613], ["Si", 0.125, 0.375, 0.2177], ["Si", 0.375, 0.125, 0.2177], ["Si", 0.125, 0.875, 0.2177], ["Si", 0.375, 0.625, 0.2177], ["Si", 0.625, 0.375, 0.2177], ["Si", 0.875, 0.125, 0.2177], ["Si", 0.625, 0.875, 0.2177], ["Si", 0.875, 0.625, 0.2177], ["Si", 0.0, 0.25, 0.1742], ["Si", 0.25, 0.0, 0.1742], ["Si", 0.0, 0.75, 0.1742], ["Si", 0.25, 0.5, 0.1742], ["Si", 0.5, 0.25, 0.1742], ["Si", 0.75, 0.0, 0.1742], ["Si", 0.5, 0.75, 0.1742], ["Si", 0.75, 0.5, 0.1742], ["Si", 0.125, 0.125, 0.1306], ["Si", 0.375, 0.375, 0.1306], ["Si", 0.125, 0.625, 0.1306], ["Si", 0.375, 0.875, 0.1306], ["Si", 0.625, 0.125, 0.1306], ["Si", 0.875, 0.375, 0.1306], ["Si", 0.625, 0.625, 0.1306], ["Si", 0.875, 0.875, 0.1306], ["Si", 0.002, 0.9983, 0.0859], ["Si", 0.2446, 0.254, 0.0865], ["Si", 0.0009, 0.4994, 0.0838], ["Si", 0.2464, 0.75, 0.0863], ["Si", 0.5014, 0.9977, 0.0892], ["Si", 0.7515, 0.2476, 0.0873], ["Si", 0.5004, 0.5022, 0.0864], ["Si", 0.7489, 0.7457, 0.0857], ["Si", 0.1244, 0.3709, 0.0377], ["Si", 0.3695, 0.1198, 0.0487], ["Si", 0.1149, 0.8656, 0.0405], ["Si", 0.3793, 0.6325, 0.0434], ["Si", 0.621, 0.3694, 0.0447], ["Si", 0.8736, 0.1195, 0.043], ["Si", 0.6213, 0.8737, 0.0446], ["Si", 0.8671, 0.6186, 0.0393], ["Si", 0.9705, 0.2578, 0.9954], ["Si", 0.2615, 0.9849, 0.0046], ["Si", 0.9538, 0.7748, 0.9949], ["Si", 0.2555, 0.5112, 0.0002], ["Si", 0.5223, 0.2089, 0.007], ["Si", 0.7414, 0.998, 0.9997], ["Si", 0.474, 0.7849, 0.9982], ["Si", 0.7599, 0.4648, 0.9983], ["O", 0.4789, 0.2135, 0.9563], ["O", 0.9392, 0.9696, 0.6044], ["O", 0.5621, 0.0478, 0.8767], ["O", 0.4415, 0.0177, 0.5987], ["Ti", 0.2083, 0.8719, 0.668], ["O", 0.3385, 0.2299, 0.7026], ["Ti", 0.4299, 0.3537, 0.5952], ["O", 0.5899, 0.6559, 0.5746], ["O", 0.5216, 0.2418, 0.6416], ["O", 0.5377, 0.7503, 0.9537], ["Ti", 0.8521, 0.7898, 0.686], ["O", 0.4899, 0.0847, 0.7882], ["O", 0.1083, 0.3063, 0.725], ["O", 0.4397, 0.3725, 0.458], ["O", 0.2068, 0.8342, 0.9117], ["O", 0.4406, 0.8169, 0.8674], ["O", 0.3679, 0.8744, 0.4488], ["O", 0.9103, 0.3829, 0.6841], ["O", 0.0587, 0.6523, 0.8703], ["Ti", 0.3212, 0.9919, 0.774], ["O", 0.4753, 0.2461, 0.5437], ["O", 0.2596, 0.5723, 0.8967], ["O", 0.1852, 0.7399, 0.4805], ["O", 0.0354, 0.2009, 0.6273], ["O", 0.3141, 0.6681, 0.8112], ["O", 0.3004, 0.4252, 0.8379], ["O", 0.8342, 0.4346, 0.7661], ["O", 0.6447, 0.8535, 0.8328], ["Ti", 0.1561, 0.1471, 0.918], ["O", 0.0812, 0.5153, 0.7999], ["Ti", 0.1969, 0.7967, 0.5385], ["O", 0.3278, 0.7443, 0.6776], ["Ti", 0.8549, 0.0164, 0.739], ["O", 0.201, 0.3057, 0.9116], ["O", 0.8744, 0.8345, 0.7466], ["Ti", 0.4735, 0.4097, 0.8221], ["O", 0.0418, 0.8445, 0.6713], ["O", 0.355, 0.7365, 0.5432], ["O", 0.7625, 0.1251, 0.835], ["O", 0.8537, 0.8821, 0.9904], ["O", 0.501, 0.5952, 0.7043], ["Ti", 0.4731, 0.7327, 0.817], ["O", 0.4944, 0.0218, 0.6919], ["O", 0.0902, 0.5115, 0.6444], ["O", 0.6328, 0.3375, 0.8197], ["O", 0.7205, 0.0073, 0.9455], ["O", 0.3586, 0.4532, 0.6396], ["Ti", 0.6736, 0.321, 0.6439], ["O", 0.7514, 0.5045, 0.6452], ["Ti", 0.4955, 0.2363, 0.4879], ["Ti", 0.4634, 0.6166, 0.5368], ["Ti", 0.407, 0.0941, 0.6451], ["O", 0.4849, 0.061, 0.4824], ["O", 0.2871, 0.2063, 0.4874], ["Ti", 0.204, 0.57, 0.8359], ["O", 0.6131, 0.4024, 0.5916], ["O", 0.6622, 0.2441, 0.4734], ["Y", 0.6367, 0.8517, 0.9069], ["O", 0.2384, 0.9379, 0.822], ["Ti", 0.7867, 0.2772, 0.8065], ["O", 0.3958, 0.4771, 0.556], ["Ti", 0.9372, 0.5419, 0.6586], ["Ti", 0.9167, 0.6433, 0.5186], ["Ti", 0.9168, 0.1036, 0.6426], ["Ti", 0.5541, 0.1994, 0.9056], ["Y", 0.5434, 0.1995, 0.7283], ["O", 0.6902, 0.4986, 0.955], ["O", 0.2732, 0.4726, 0.7223], ["Ti", 0.7549, 0.7957, 0.7881], ["O", 0.5232, 0.5896, 0.4813], ["Y", 0.6973, 0.5455, 0.7168], ["O", 0.4354, 0.3415, 0.7703], ["Ti", 0.2723, 0.309, 0.746], ["Y", 0.3237, 0.096, 0.5483], ["Y", 0.6837, 0.4737, 0.8891], ["Y", 0.8519, 0.0995, 0.902], ["Ti", 0.3033, 0.9209, 0.8754], ["O", 0.2996, 0.0778, 0.8926], ["O", 0.6931, 0.7487, 0.6856], ["O", 0.9058, 0.9056, 0.449], ["O", 0.8328, 0.544, 0.5545], ["O", 0.0007, 0.5461, 0.482], ["O", 0.9843, 0.0205, 0.7806], ["O", 0.2489, 0.0237, 0.6526], ["O", 0.7767, 0.1972, 0.6336], ["O", 0.2286, 0.1582, 0.7832], ["O", 0.5323, 0.5647, 0.8338], ["O", 0.8975, 0.6233, 0.7078], ["Ti", 0.7022, 0.5457, 0.5902], ["O", 0.194, 0.0664, 0.9678], ["O", 0.8504, 0.4269, 0.8497], ["O", 0.8614, 0.6849, 0.8196], ["O", 0.8934, 0.7031, 0.6303], ["O", 0.8015, 0.7233, 0.4863], ["O", 0.6455, 0.354, 0.701], ["O", 0.1773, 0.8188, 0.606], ["O", 0.9724, 0.2593, 0.7976], ["O", 0.7514, 0.6743, 0.8955], ["O", 0.1687, 0.6117, 0.9752], ["O", 0.0976, 0.0994, 0.45], ["Y", 0.1711, 0.3262, 0.6532], ["O", 0.8219, 0.9641, 0.6832], ["Ti", 0.6213, 0.0262, 0.8187], ["O", 0.2514, 0.9316, 0.7295], ["Ti", 0.941, 0.2934, 0.7301], ["O", 0.8717, 0.3683, 0.9857], ["O", 0.7044, 0.2569, 0.9077], ["O", 0.7705, 0.1978, 0.7542], ["O", 0.9445, 0.138, 0.7049], ["O", 0.8572, 0.8939, 0.8822], ["Ti", 0.0725, 0.1271, 0.8096], ["Ti", 0.1436, 0.6852, 0.9231], ["Ti", 0.8974, 0.7378, 0.8833], ["O", 0.481, 0.3535, 0.8842], ["O", 0.6356, 0.115, 0.0075], ["O", 0.8621, 0.3763, 0.4498], ["O", 0.3672, 0.8893, 0.9861], ["O", 0.4438, 0.8478, 0.7747], ["O", 0.7041, 0.9671, 0.7675], ["O", 0.3056, 0.2353, 0.6042], ["Ti", 0.9173, 0.5219, 0.8081], ["O", 0.0193, 0.7442, 0.5503], ["O", 0.3437, 0.445, 0.9636], ["Y", 0.5102, 0.8164, 0.7074], ["O", 0.0504, 0.1077, 0.8702], ["Ti", 0.3222, 0.4142, 0.907], ["O", 0.9919, 0.1907, 0.9478], ["Ti", 0.0081, 0.8218, 0.6086], ["Ti", 0.3516, 0.5671, 0.6838], ["O", 0.9806, 0.734, 0.9428], ["O", 0.2012, 0.9517, 0.5303], ["O", 0.64, 0.6969, 0.7683]]}, "structure_after_r2scan": {"lattice_angstrom": [[10.88, 0.0, 0.0], [0.0, 10.88, 0.0], [0.0, 0.0, 31.23]], "sites_fractional": [["Si", 0.0019, 0.0078, 0.4253], ["Si", 0.2183, 0.1947, 0.442], ["Si", 0.9715, 0.4764, 0.435], ["Si", 0.2608, 0.7764, 0.4351], ["Si", 0.4698, 0.9812, 0.437], ["Si", 0.7571, 0.2848, 0.4314], ["Si", 0.4962, 0.5028, 0.4373], ["Si", 0.8111, 0.7924, 0.4393], ["Si", 0.1269, 0.3639, 0.3995], ["Si", 0.3702, 0.123, 0.3916], ["Si", 0.1294, 0.8783, 0.3871], ["Si", 0.367, 0.6249, 0.3947], ["Si", 0.6266, 0.3973, 0.3885], ["Si", 0.8652, 0.1354, 0.3904], ["Si", 0.6332, 0.8768, 0.4006], ["Si", 0.8826, 0.6329, 0.3921], ["Si", 0.0018, 0.2531, 0.3493], ["Si", 0.2536, 0.0023, 0.3456], ["Si", 0.0046, 0.7505, 0.3466], ["Si", 0.246, 0.4948, 0.3513], ["Si", 0.5007, 0.2546, 0.3497], ["Si", 0.7457, 0.9992, 0.3498], ["Si", 0.5038, 0.7498, 0.3525], ["Si", 0.7569, 0.5116, 0.3466], ["Si", 0.125, 0.125, 0.3048], ["Si", 0.375, 0.375, 0.3048], ["Si", 0.125, 0.625, 0.3048], ["Si", 0.375, 0.875, 0.3048], ["Si", 0.625, 0.125, 0.3048], ["Si", 0.875, 0.375, 0.3048], ["Si", 0.625, 0.625, 0.3048], ["Si", 0.875, 0.875, 0.3048], ["Si", 0.0, 0.0, 0.2613], ["Si", 0.25, 0.25, 0.2613], ["Si", 0.0, 0.5, 0.2613], ["Si", 0.25, 0.75, 0.2613], ["Si", 0.5, 0.0, 0.2613], ["Si", 0.75, 0.25, 0.2613], ["Si", 0.5, 0.5, 0.2613], ["Si", 0.75, 0.75, 0.2613], ["Si", 0.125, 0.375, 0.2177], ["Si", 0.375, 0.125, 0.2177], ["Si", 0.125, 0.875, 0.2177], ["Si", 0.375, 0.625, 0.2177], ["Si", 0.625, 0.375, 0.2177], ["Si", 0.875, 0.125, 0.2177], ["Si", 0.625, 0.875, 0.2177], ["Si", 0.875, 0.625, 0.2177], ["Si", 0.0, 0.25, 0.1742], ["Si", 0.25, 0.0, 0.1742], ["Si", 0.0, 0.75, 0.1742], ["Si", 0.25, 0.5, 0.1742], ["Si", 0.5, 0.25, 0.1742], ["Si", 0.75, 0.0, 0.1742], ["Si", 0.5, 0.75, 0.1742], ["Si", 0.75, 0.5, 0.1742], ["Si", 0.125, 0.125, 0.1306], ["Si", 0.375, 0.375, 0.1306], ["Si", 0.125, 0.625, 0.1306], ["Si", 0.375, 0.875, 0.1306], ["Si", 0.625, 0.125, 0.1306], ["Si", 0.875, 0.375, 0.1306], ["Si", 0.625, 0.625, 0.1306], ["Si", 0.875, 0.875, 0.1306], ["Si", 0.0026, 0.9978, 0.086], ["Si", 0.2467, 0.252, 0.087], ["Si", 0.0018, 0.4988, 0.0843], ["Si", 0.2472, 0.7492, 0.0864], ["Si", 0.5023, 0.9975, 0.0893], ["Si", 0.7518, 0.247, 0.0873], ["Si", 0.5018, 0.5013, 0.087], ["Si", 0.7496, 0.7457, 0.086], ["Si", 0.1259, 0.3687, 0.0387], ["Si", 0.3706, 0.1188, 0.0484], ["Si", 0.1153, 0.8645, 0.0405], ["Si", 0.383, 0.6326, 0.0441], ["Si", 0.6214, 0.3698, 0.0447], ["Si", 0.8757, 0.1197, 0.0428], ["Si", 0.6236, 0.8746, 0.0447], ["Si", 0.8682, 0.6177, 0.0398], ["Si", 0.9739, 0.2587, 0.9965], ["Si", 0.2646, 0.9804, 0.0057], ["Si", 0.9538, 0.7743, 0.9963], ["Si", 0.2579, 0.5089, 0.0033], ["Si", 0.5238, 0.2093, 0.0074], ["Si", 0.7436, 0.9988, 0.9997], ["Si", 0.4781, 0.784, 0.9993], ["Si", 0.7633, 0.4638, 0.9995], ["O", 0.4812, 0.2185, 0.9559], ["O", 0.9618, 0.9722, 0.6055], ["O", 0.5727, 0.0549, 0.8754], ["O", 0.4728, 0.0128, 0.5941], ["Ti", 0.2329, 0.8665, 0.6657], ["O", 0.3574, 0.226, 0.7027], ["Ti", 0.4554, 0.3473, 0.5904], ["O", 0.6087, 0.6517, 0.5715], ["O", 0.5458, 0.236, 0.6391], ["O", 0.5427, 0.7509, 0.9544], ["Ti", 0.8775, 0.7892, 0.6855], ["O", 0.503, 0.0769, 0.7858], ["O", 0.1281, 0.3133, 0.7238], ["O", 0.4421, 0.3739, 0.4569], ["O", 0.2027, 0.8278, 0.9103], ["O", 0.4468, 0.8247, 0.8695], ["O", 0.3709, 0.873, 0.4485], ["O", 0.9164, 0.3909, 0.6877], ["O", 0.0593, 0.6372, 0.8729], ["Ti", 0.3349, 0.9886, 0.7734], ["O", 0.4919, 0.2459, 0.5407], ["O", 0.2638, 0.5646, 0.8993], ["O", 0.1916, 0.737, 0.4792], ["O", 0.0629, 0.1973, 0.633], ["O", 0.3115, 0.6766, 0.817], ["O", 0.3166, 0.425, 0.8385], ["O", 0.8527, 0.4387, 0.7683], ["O", 0.6516, 0.8533, 0.832], ["Ti", 0.1631, 0.1454, 0.9193], ["O", 0.0949, 0.5087, 0.8011], ["Ti", 0.2108, 0.7916, 0.5358], ["O", 0.3517, 0.74, 0.6767], ["Ti", 0.8729, 0.0135, 0.7405], ["O", 0.2159, 0.3018, 0.912], ["O", 0.8912, 0.8335, 0.7466], ["Ti", 0.4873, 0.4108, 0.8226], ["O", 0.0656, 0.8458, 0.6706], ["O", 0.3695, 0.7323, 0.5414], ["O", 0.7752, 0.1255, 0.8355], ["O", 0.8542, 0.8811, 0.9884], ["O", 0.5291, 0.5933, 0.7011], ["Ti", 0.4718, 0.7351, 0.8196], ["O", 0.5225, 0.0174, 0.6889], ["O", 0.1077, 0.4997, 0.6437], ["O", 0.6492, 0.3455, 0.8222], ["O", 0.7225, 0.0098, 0.9449], ["O", 0.3853, 0.4496, 0.6374], ["Ti", 0.6947, 0.3199, 0.6427], ["O", 0.7726, 0.5048, 0.6426], ["Ti", 0.5006, 0.2354, 0.4837], ["Ti", 0.4799, 0.6146, 0.5343], ["Ti", 0.4379, 0.0858, 0.6407], ["O", 0.4885, 0.0566, 0.4826], ["O", 0.2927, 0.2048, 0.4872], ["Ti", 0.2124, 0.5624, 0.839], ["O", 0.636, 0.3969, 0.5894], ["O", 0.6652, 0.2406, 0.4701], ["Y", 0.6423, 0.8509, 0.9084], ["O", 0.2446, 0.9383, 0.8199], ["Ti", 0.7994, 0.2767, 0.8071], ["O", 0.4145, 0.474, 0.554], ["Ti", 0.9575, 0.5395, 0.6574], ["Ti", 0.9311, 0.6455, 0.5165], ["Ti", 0.9393, 0.1027, 0.6452], ["Ti", 0.5667, 0.2015, 0.9071], ["Y", 0.563, 0.1952, 0.7264], ["O", 0.6957, 0.4992, 0.9556], ["O", 0.301, 0.4685, 0.7195], ["Ti", 0.7705, 0.7957, 0.7886], ["O", 0.5359, 0.5874, 0.479], ["Y", 0.7261, 0.5424, 0.7153], ["O", 0.4527, 0.3338, 0.7713], ["Ti", 0.2924, 0.3059, 0.746], ["Y", 0.346, 0.0875, 0.5443], ["Y", 0.6986, 0.4704, 0.8906], ["Y", 0.8606, 0.0986, 0.9035], ["Ti", 0.301, 0.9152, 0.8749], ["O", 0.3034, 0.0692, 0.8928], ["O", 0.719, 0.7502, 0.6827], ["O", 0.9109, 0.905, 0.4493], ["O", 0.8541, 0.5428, 0.5537], ["O", 0.0103, 0.5459, 0.4802], ["O", 0.9997, 0.0163, 0.7823], ["O", 0.2813, 0.0144, 0.6486], ["O", 0.8032, 0.1999, 0.6343], ["O", 0.2419, 0.1581, 0.7826], ["O", 0.5376, 0.5716, 0.8306], ["O", 0.9237, 0.6253, 0.7067], ["Ti", 0.721, 0.5431, 0.5876], ["O", 0.1989, 0.0622, 0.968], ["O", 0.8679, 0.4221, 0.8519], ["O", 0.873, 0.6849, 0.8209], ["O", 0.9189, 0.703, 0.6298], ["O", 0.8108, 0.7232, 0.4867], ["O", 0.6601, 0.3546, 0.6989], ["O", 0.1976, 0.8111, 0.6054], ["O", 0.9878, 0.2556, 0.7969], ["O", 0.7565, 0.674, 0.8957], ["O", 0.1708, 0.6073, 0.9768], ["O", 0.1013, 0.098, 0.4509], ["Y", 0.2067, 0.3232, 0.6525], ["O", 0.8495, 0.9656, 0.6836], ["Ti", 0.633, 0.0249, 0.8192], ["O", 0.2705, 0.9336, 0.7272], ["Ti", 0.9632, 0.2987, 0.7319], ["O", 0.875, 0.368, 0.9856], ["O", 0.7174, 0.2577, 0.9094], ["O", 0.7753, 0.2012, 0.7554], ["O", 0.9592, 0.1428, 0.7083], ["O", 0.8646, 0.8927, 0.8829], ["Ti", 0.0881, 0.1244, 0.8105], ["Ti", 0.1443, 0.6777, 0.9249], ["Ti", 0.9034, 0.7362, 0.8848], ["O", 0.4962, 0.3574, 0.8853], ["O", 0.6375, 0.1169, 0.0057], ["O", 0.8642, 0.3779, 0.4498], ["O", 0.3695, 0.8861, 0.9863], ["O", 0.4537, 0.838, 0.7735], ["O", 0.7229, 0.9676, 0.7682], ["O", 0.3324, 0.2277, 0.6024], ["Ti", 0.9325, 0.5221, 0.8116], ["O", 0.034, 0.7461, 0.5494], ["O", 0.3478, 0.4423, 0.9667], ["Y", 0.5356, 0.8107, 0.7072], ["O", 0.0602, 0.1064, 0.8705], ["Ti", 0.3368, 0.4112, 0.9106], ["O", 0.9999, 0.1927, 0.9484], ["Ti", 0.0293, 0.823, 0.6074], ["Ti", 0.3797, 0.5628, 0.6812], ["O", 0.9822, 0.7292, 0.9442], ["O", 0.2154, 0.9477, 0.5304], ["O", 0.6677, 0.6982, 0.7633]]}, "definitions": "The barrier for holes is the channel's valence edge less the insulator's, and that for electrons is the insulator's conduction edge less the channel's. By our own rule, the glass's valence edge passes over one filled level for every 20 anions, which in oxides usually puts it 0.2 to 0.7 eV under the highest, and with nitrogen can put it further. Its conduction edge passes over up to as many empty levels that are spread over fewer than ten atoms.", "notes_on_the_results": {"why_null": "Most of this design's stacks have no gap, so charge can cross their interfaces and pin the line-up. The mean barriers are left null, as are those of each stack with no gap."}, "run_times": ["r²SCAN and HSE06 on the channel's crystal in our DFT code (8 atoms): 26 s on 16 vCPUs (Intel Xeon).", "melt, quench and vibrations of the glass with PET-MAD, 6 runs (116 atoms): 1,840 to 1,941 s each on 4 vCPUs (AMD EPYC).", "r²SCAN relaxation of the glass in our DFT code, 6 runs (116 atoms): 172 to 366 s each on 16 vCPUs (AMD EPYC).", "levels of the glass in our DFT code, once with HSE06 and twice with dielectric-dependent PBE0, 6 runs (116 atoms): 298 to 775 s each on 16 vCPUs (AMD EPYC, Intel Xeon).", "melt and quench of the insulator on the channel with PET-MAD, 10 runs (220 atoms): 1,236 to 2,366 s each on 16 vCPUs (AMD EPYC).", "r²SCAN relaxation of the stack in our DFT code, 10 runs (220 atoms): 119 to 293 s each on 16 vCPUs (AMD EPYC, Intel Xeon)."]}